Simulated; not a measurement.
{"formula": "YInO3", "space_group": "R-3c", "property": "Bader charges", "method": {"name": "r²SCAN, with Bader's analysis of the density", "program": "our DFT code", "known_error": "In our tests on over 100 crystals, our DFT code's and VASP's mean charges of an element differed by 0.01 e in the median, and by about 0.3 e at most, in perchlorates, where our DFT code's match a calculation with all the electrons."}, "notes": ["A Bader charge is not an oxidation state: in a salt it's usually smaller, and in an alloy it also counts how the atoms share the space.", "Our own script averages the atoms' charges, and gives any maximum of the density on a bond between two like atoms of a non-metal or metalloid to those atoms.", "The remaining notes are on the crystal's structure and ground state.", "The gap in r²SCAN is typically 20 to 30% too narrow, by our tests."], "caution": "The crystal's structure or ground state is in some doubt; see the notes after the results.", "structure": {"cell": {"a": 5.765, "c": 13.781}, "sites": [["Y", "6a", 0, 0, 0.25], ["In", "6b", 0, 0, 0], ["O", "18e", 0.3769, 0, 0.25]], "relaxed_in": "r²SCAN", "starting_structure": "a guess, made by putting other elements into a known structure and scaling its cell"}, "values": {"mean_charges_e": {"Y": 2.23, "In": 1.96, "O": -1.4}, "mean_basin_volumes_Å3": {"Y": 13.6, "In": 11.0, "O": 13.8}}, "ground_state": {"method": "r²SCAN", "program": "our DFT code", "energy_above_hull_meV_per_atom": 161, "magnetic_order": "none"}, "notes_on_the_results": {"notes": ["The remaining notes are on the crystal's structure and ground state.", "Another structure of this formula, a measured one (COD 4031663) in space group P6_3cm, lies 157 meV per atom below the crystal."]}, "run_times": {"this_property": ["Our DFT code, r²SCAN single point with Bader charges (10 atoms, 7×7×7 k-mesh): 13 s on 4 vCPUs (AMD EPYC)."]}}